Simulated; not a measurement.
{"formula": "Mg2Ni4Ga3", "space_group": "Cmce", "property": "plasma frequency and Fermi velocity", "method": {"name": "r²SCAN", "program": "The DFT code and BoltzTraP2 26.3.1", "known_error": "In our tests on 28 metals, its plasma frequencies missed the measured ones by 13% in the median and were mostly too high, most of all in the magnets Fe and FeSn, at 1.7 and 2.6 times the measured."}, "notes": ["BoltzTraP2 interpolated the bands from 2620 irreducible k-points. The sums over the Fermi surface are at 300 K, without spin–orbit coupling. The plasma frequency is Drude's, unscreened. All electrons are taken to have one mean free path λ, which isn't calculated. Correlations that make electrons heavier are left out."], "structure": {"cell": {"a": 5.181, "b": 14.185, "c": 6.789}, "sites": [["Mg", "8f", 0, 0.0959, 0.4036], ["Ni", "8e", 0.25, 0.4296, 0.25], ["Ni", "8f", 0, 0.1697, 0.0158], ["Ga", "4a", 0, 0, 0], ["Ga", "8e", 0.25, 0.2616, 0.25]], "relaxed_in": "r²SCAN", "starting_structure": "a calculated one from the Alexandria database"}, "values": {"plasma_frequency_eV": 4.0, "rms_fermi_velocity_1e5_m_per_s": 4.29, "resistivity_times_mean_free_path_1e-16_ohm_m2": 14.2, "lowest_plasma_frequency_eV": 3.61, "highest_plasma_frequency_eV": 4.51, "resistivity_times_mean_free_path_along_best_axis_1e-16_ohm_m2": 11.4, "resistivity_times_mean_free_path_along_worst_axis_1e-16_ohm_m2": 16.9}, "ground_state": {"method": "r²SCAN", "program": "dft", "energy_above_hull_meV_per_atom": 63, "magnetic_order": "none"}, "notes_on_the_results": {"notes": ["The plasma frequency is 4.51 eV along c, 3.84 along b and 3.61 along a, with a root mean square of 4.00. On their own k-mesh, these sums have 0.46 states per eV and atom at the Fermi level.", "The resistivity times λ is 11.4 × 10⁻¹⁶ Ω m² along c, 15.6 along b and 16.9 along a, with a harmonic mean of 14.2."]}, "run_times": {"this_property": ["r²SCAN single point with band energies, 13 runs (18 atoms, 200 k-points): from 17 s (bands at 70 k-points) to 94 s (bands at 320 k-points) on 16 vCPUs (Intel Xeon), summing to 12 min.", "BoltzTraP2, band interpolation and Boltzmann transport, 5 runs (18 atoms): from 4 s (8 bands, 70 irreducible k-points) to 37 s (9 bands, 2,620 irreducible k-points) on 4 vCPUs (Intel Xeon), summing to 62 s.", "Together these used 3.3 vCPU-hours."]}}